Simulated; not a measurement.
{"formula": "ScAlN2", "space_group": "Pmc2_1", "property": "point defect", "of": {"defect": "Si on Al's site"}, "method": {"name": "r²SCAN supercell at one k-point, searched from several starting structures in PBEsol, corrected for its size, and set against HSE06's band edges", "program": "VASP 6.6.1, with our DFT code for the band edges and the permittivity, and pydefect 0.10.1 for the correction", "known_error": "Twenty donors' levels were 0.15 eV from measured ones on average, but the seven deeper than 0.1 eV were 0.4 off and the worst 1.4; formation energies were 0.5 eV off for Schottky and Frenkel pairs, nearly all in halides, and a like calculation of neutral oxygen vacancies was 0.8 eV off."}, "notes": ["Charges from +1 to −3 were calculated, in a supercell of 64 atoms whose images lie 9.9 Å apart. There, at one mean-value k-point, away from Γ, VASP relaxed 18 defect structures with PBEsol, and then, with r²SCAN, the best at each charge that the defect held. A relaxation stops, often at its first step in the second functional, once it is predicted to gain under 4 meV more in the first or 8 meV in the second, and that gain is counted. One that runs out of steps may have up to 50 meV left. The size correction (after Kumagai and Oba) uses a static permittivity of 9.8 to 15.4 by axis.", "The remaining notes are on the crystal's structure and ground state.", "The gap in r²SCAN is typically 20 to 30% too narrow, by our tests."], "caution": "Some of these results are doubtful; see the notes after them.", "values": {"host_band_gap_eV": 4.22, "stable_charges": null, "transition_levels": [{"charges": "+1/0", "above_valence_band_eV": null, "below_conduction_band_eV": null}, {"charges": "0/-1", "above_valence_band_eV": null, "below_conduction_band_eV": null}], "formation_energy_with_fermi_level_at_valence_band_top_eV": {"+1": -2.88, "0": null, "-1": 5.06}, "formation_energy_with_fermi_level_in_mid_gap_eV": -0.76, "growth_for_these_energies": {"favours_the_defect": "most", "chemical_potentials_from_elements_at_0_K_eV": {"Si": 0.0, "Al": -1.02}, "in_equilibrium_with": ["the phases into which the crystal would decompose, in its place", "elemental Si", "solid ScN from the Materials Project", "solid Si₃N₄ from the Materials Project"]}, "unpaired_electrons": {"+1": 0, "0": 1, "-1": 0}}, "structure": {"cell": {"a": 3.323, "b": 5.904, "c": 4.952}, "sites": [["Sc", "2a", 0, 0.1755, 0], ["Al", "2b", 0.5, 0.3403, 0.4814], ["N", "2a", 0, 0.1831, 0.5643], ["N", "2b", 0.5, 0.3594, 0.1015]], "relaxed_in": "r²SCAN", "starting_structure": "an ordered model of a disordered alloy, made by putting other elements into a structure from the Materials Project or the Crystallography Open Database and relaxing it with the learned potential PET-OMat"}, "ground_state": {"method": "r²SCAN", "program": "our DFT code", "energy_above_hull_meV_per_atom": 197, "magnetic_order": "none"}, "notes_on_the_results": {"notes": ["Aligned by the mean electrostatic potential, HSE06's valence-band top lies 0.62 eV below r²SCAN's, and its conduction-band bottom 0.20 eV above r²SCAN's, whose gap is 3.41 eV with the supercell's settings. Unless it is said below, a deep level stays put while those edges move, so its depth changes by that edge's shift.", "The charges' crossing (+1/−1) lies 3.97 eV above the valence-band top.", "At a charge of +1, it has 4 N at 1.75 to 1.81 Å, where Al had 4 N at 1.87 to 1.95 Å. At a charge of −1, it has 3 N at 1.80 Å, where Al had 4 N at 1.87 to 1.95 Å, and lies 0.3 Å off the site, and one N atom has moved 1.0 Å away from the defect's site. At a charge of 0 the defect has the localised electron. It is shared by two Sc, which close from 3.32 to 3.16 Å and hold 22% of its orbital each.", "These energies put the crystal 197 meV per atom above its competing phases of other formulas, so it is taken as level with them, which narrows the chemical potentials' range or fixes them.", "The following capture's numbers are only for information, and aren't settled, since the energy of one of its two charges isn't. At a charge of 0 the defect can capture a hole from the valence-band top, which frees 3.79 eV. The atoms then move, by 1.9 amu^½ Å in mass-weighted distance, and give 1.05 eV to phonons, so the emission peaks at 2.74 eV. Of that relaxation, 0.20 eV is the correction for the cell's size, mostly for the ions' polarisation beyond it. The motion and its forces are only those within the cell. By the forces that set off that motion, the phonons' mean energy is 72 meV, and so the Huang–Rhys factor is 15. That makes the band 0.65 eV wide at half its height in the cold, and 0.69 eV at 300 K. The two states' parabolas cross 1.8 eV up, which is the classical barrier to capture without light. Any error in HSE06's gap passes into these energies.", "These further numbers aren't settled. A state at a charge of −2 isn't counted, since this method can't put a further, loosely held electron on the same footing as the trapped first one. If it is counted, then by r²SCAN's own states, at +1, −1, −2 and −3, without the trapped one, (+1/−2) lies 0.33 eV below the conduction-band bottom.", "At a charge of 0 the electron is loosely trapped. In our tests such ones came out up to 1.1 eV deeper than in HSE06, so that charge's energy and levels aren't settled.", "These numbers aren't settled, and are only for information. The charges that came out stable are +1, 0 and −1. With the Fermi level at the valence-band top, the formation energy came out at 0.91 eV at a charge of 0. A localised carrier's energy is from an orbital of the distorted cell without it, and moves with its band edge from r²SCAN to HSE06. Counted from the valence-band top, the runs put the level (+1/0) at 3.79 eV and the level (0/−1) at 4.15 eV.", "N₂ is taken as no richer than at 1000 K and 1 bar, and all else is at 0 K. With the Fermi level less than 2.88 eV above the valence-band top its energy is below zero, so it would form until it had pushed the Fermi level back. No growth is in equilibrium with so unstable a crystal. Its own atoms' chemical potentials are on average 0.20 eV higher than those that are used, and one element's may be several times that, which would shift the formation energies, but not the levels.", "Only the nearest neighbours are listed, so longer bonds may be left out. HSE06 often makes so wide a gap too narrow, by a few tenths of an eV or, in the widest, by over 2 eV, so levels may lie further from one edge or both than is given, and one just inside the true gap may be missed. The edges' error also passes into the formation energies of charged states, and of those with a shallow or localised carrier.", "The remaining notes are on the crystal's structure and ground state.", "Another structure of this formula, one from the Materials Project in space group Pna2_1, lies 20 meV per atom below the crystal."]}, "run_times": {"this_property": ["Our DFT code, r²SCAN single point (8 atoms, 90 k-points): 6 s on 4 vCPUs (Intel Xeon).", "Our DFT code, HSE06 single point with band energies (8 atoms, 64 k-points, bands at 2 k-points): 16 s on 16 vCPUs (AMD EPYC).", "Our DFT code, r²SCAN single point with band energies (8 atoms, 250 k-points, bands at 4 k-points): 10 s on 4 vCPUs (Intel Xeon).", "Our DFT code, r²SCAN DFPT Γ-point phonons, permittivity and Born charges with their ground state (8 atoms, 90 k-points, further k-points of its own for the field's response): 10 s on 16 vCPUs (AMD EPYC).", "pydefect, finite-size charge corrections, 22 runs: 2 to 3 s each on 4 vCPUs (Intel Xeon), summing to 47 s.", "Its runs, timed or not, include those on the perfect crystal, and any on an element, but not those behind its hull of competing phases."]}}